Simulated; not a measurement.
{"formula": "UFe8Al4", "space_group": "I4/mmm", "property": "magnetic ground state among collinear orders", "method": {"name": "r²SCAN", "program": "dft", "known_error": "On compounds of Ce, Yb and the actinides in our tests, it told rightly whether a magnet has a net moment or is an antiferromagnet in 29 of 41, and gave moments to 30 of 43 that have no magnetic order."}, "notes": ["The moments are spins alone, and a site's is that within a sphere whose radius is about 0.4 of its atom's shortest bond.", "A label such as Fe1 counts that element's sites, in the structure's order.", "The values with spin–orbit coupling rest on a further run, with no atom moved and the spins started along c. All the others leave it out.", "Moments that are too large can reverse the polarisation's sign, as they do in iron.", "r²SCAN puts the magnetic metals Cr, Fe and Co too low in energy beside many of their compounds, so one that has been made can seem unstable, most of all where that element is among its competing phases.", "A partly filled 5f shell has several states in r²SCAN, and a calculation can end in one that is up to 0.1 eV per atom above the lowest, with another gap and another ranking of the magnetic orders. In our tests, r²SCAN's volumes for metals with moments on uranium ran from 4% too small to 7% too large.", "The moments on uranium are the spins alone, without the orbital moment, which opposes the spin and is usually as large or larger. The real moments on uranium, and their order, may be quite different, and in many such metals they vanish.", "In our tests r²SCAN made most magnetic metals' net moments too large, a few by over half. A weak moment can be several times too large, and even a large one may not be real.", "DFT can miss strong correlation in the 5f bands of uranium, so the real states at the Fermi level may be quite different."], "caution": "Some of these results are doubtful; see the notes after them.", "structure": {"cell": {"a": 8.633, "c": 4.843}, "sites": [["U", "2a", 0, 0, 0], ["Fe", "8f", 0.25, 0.25, 0.25], ["Fe", "8j", 0.2798, 0.5, 0], ["Al", "8i", 0.3492, 0, 0]], "relaxed_in": "r²SCAN", "starting_structure": "a calculated one from the Materials Project"}, "values": {"magnetic_order": "ferrimagnetic", "kind_of_order_is_decided_in_this_method": true, "net_moment_μB_per_formula_unit": 15.82, "magnetisation_T": 1.02, "site_moments_μB": {"U": -2.47, "Fe1": 2.38, "Fe2": 2.74, "Al": -0.12}, "spin_polarisation_at_fermi_level_percent": -21, "with_spin_orbit": {"sizes_of_spin_moments_μB": {"U": 2.3, "Fe": {"from": 2.38, "to": 2.73}}, "net_spin_moment_μB_per_formula_unit": 16.02}, "without_it_on_the_same_k_points": {"sizes_of_spin_moments_μB": {"U": 2.46, "Fe": {"from": 2.38, "to": 2.74}}, "net_spin_moment_μB_per_formula_unit": 15.85}, "list_of_orders": [{"order": "the ground state's order (spins opposed in none of the Fe1–Fe1 pairs at 2.42 Å, none of the Fe1–Fe2 pairs at 2.49 Å and all of the Fe2–U pairs at 3.08 Å)", "energy_meV_per_magnetic_atom": 0}, {"order": "parallel spins (1.4 μB on U)", "energy_meV_per_magnetic_atom": 83}, {"order": "spins opposed in none of the Fe1–Fe1 pairs at 2.42 Å, 1/4 of the Fe1–Fe2 pairs at 2.49 Å and 3/4 of the Fe2–U pairs at 3.08 Å", "energy_meV_per_magnetic_atom": 86}, {"order": "spins opposed in all of the Fe1–Fe1 pairs at 2.42 Å, half of the Fe1–Fe2 pairs at 2.49 Å and all of the Fe2–U pairs at 3.08 Å", "energy_meV_per_magnetic_atom": 221}]}, "ground_state": {"method": "r²SCAN", "program": "dft", "energy_above_hull_meV_per_atom": 83}, "notes_on_the_results": {"notes": ["By their coarse meshes of k-points, the list's energies can be several meV off.", "The polarisation is averaged over about 0.1 eV, and is negative since it favours the minority spin.", "Spins are parallel out to 2.69 Å, and opposed in all of the Fe2–U pairs at 3.08 Å and in all of the Fe1–U pairs at 3.28 Å.", "This is the lowest state found from 47 collinear starts. The list's distances and energies, per U or Fe atom, are from rougher runs with fewer k-points, on the structure relaxed from parallel spins. Some spins of a parallel start turned over by themselves, so there is no relaxed parallel state to compare with. The list leaves out further states, from +125 up."]}}